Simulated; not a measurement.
{"formula": "IrSbSe", "space_group": "P2_13", "property": "point defect", "of": {"defect": "P on Se's site"}, "method": {"name": "HSE06 supercell at one k-point, with the atoms held where r²SCAN left them after a search in PBEsol, and corrected for its size", "program": "VASP 6.6.1, with our DFT code for the band gap and the permittivities, and pydefect 0.10.1 for the correction", "known_error": "Only two deep acceptors' levels were checked, which were 0.06 and 0.13 eV deeper than measured."}, "notes": ["Charges from +1 to −1 were calculated, in a supercell of 48 atoms whose images lie 10.8 Å apart. There, at one mean-value k-point, away from Γ, VASP relaxed six defect structures with PBEsol, and then, with r²SCAN, the best at each charge that the defect held. A relaxation stops, often at its first step in the second functional, once it is predicted to gain under 4 meV more in the first or 8 meV in the second, and that gain is counted. One that runs out of steps may have up to 50 meV left. The size correction (after Kumagai and Oba) uses a static permittivity of 20.", "Only the nearest neighbours are listed, so longer bonds may be left out.", "The remaining notes are on the crystal's structure and ground state.", "The gap in r²SCAN is typically 20 to 30% too narrow, by our tests."], "caution": "Some of these results are doubtful; see the notes after them.", "values": {"host_band_gap_eV": 1.91}, "structure": {"cell": {"a": 6.229}, "sites": [["Ir", "4a", 0.254, 0.254, 0.254], ["Sb", "4a", 0.626, 0.626, 0.626], ["Se", "4a", 0.8703, 0.8703, 0.8703]], "relaxed_in": "r²SCAN", "starting_structure": "a calculated one from the Materials Project"}, "ground_state": {"method": "r²SCAN", "program": "our DFT code", "energy_above_hull_meV_per_atom": 0, "magnetic_order": "none"}, "notes_on_the_results": {"notes": ["VASP then ran HSE06 on three of the defect's structures and on the perfect cell, with the atoms held. Those are the states that were stable in r²SCAN or might become so, and the hybrid hasn't tested any other charge. The valence-band top is the perfect cell's highest level, moved by r²SCAN's step from its k-point to the true top, and the gap of 1.9 eV is HSE06's by our DFT code. These values leave out spin–orbit coupling, which narrows the ground state's gap by 0.07 eV.", "A carrier is widely spread in the hybrid. In so small a cell its exchange with itself and the size correction then make its level too deep, so that isn't settled.", "A charge of +1 isn't counted, since its last carriers are probably the band's own, which only so small a cell holds near the defect.", "As the Fermi level rises through the gap, the defect's charge seems to go from +1 to −1. (+1/−1) isn't settled, and came out 0.14 eV above the valence-band top and 1.76 eV below the conduction-band bottom. It takes more than one electron at once (negative U), and there the charge 0 lies 0.13 eV higher by a hydrogen-like estimate.", "Counting from the valence-band top, the study from r²SCAN's energies, in the same gap, has (0/−1) shallow, about 0.014 eV from the valence-band top by a hydrogen-like model.", "At a charge of −1, it has 3 Ir at 2.48 Å and 1 Sb at 2.54 Å, where Se had 3 Ir at 2.57 Å and 1 Sb at 2.64 Å. At a charge of +1, it has 3 Ir at 2.39 to 2.53 Å and 1 Sb at 2.63 Å, where Se had 3 Ir at 2.57 Å and 1 Sb at 2.64 Å.", "In HSE06 some of the charge is in a band at a charge of 0, so that state is left out.", "At a charge of +1 a carrier has a wide orbital, which in so small a cell gains up to 0.14 eV too much by exchange with itself, so it may be bound that much less.", "These further numbers aren't settled. A state at a charge of 0 isn't counted, since some of the charge is in a band. If it is counted, then by HSE06's own states, at +1, 0 and −1, (+1/0) lies 0.06 eV above the valence-band top, and (0/−1) lies 0.22 eV above the valence-band top. The energy of so spread a hole depends on the cell. At its one k-point, the perfect crystal's highest filled level lies 0.24 eV below the valence-band top, and the hole gains up to 0.14 eV by exchange with itself.", "Another form of this crystal is 2 meV per atom lower, so this one may be unstable to a distortion that this supercell can't hold."]}, "run_times": {"this_property": ["Our DFT code, r²SCAN single point (12 atoms, 54 k-points): 10 s on 4 vCPUs (AMD EPYC).", "Our DFT code, HSE06 single point with band energies (12 atoms, 54 k-points, bands at 4 k-points): 95 s on 16 vCPUs (AMD EPYC).", "Our DFT code, r²SCAN single point with band energies (12 atoms, 5×5×5 k-mesh, bands at 4 k-points): 13 s on 4 vCPUs (AMD EPYC).", "Our DFT code, r²SCAN DFPT Γ-point phonons, permittivity and Born charges with their ground state (12 atoms, 54 k-points, further k-points of its own for the field's response): 41 s on 16 vCPUs (AMD EPYC).", "pydefect, finite-size charge corrections, 8 runs: 2 to 3 s each on 4 vCPUs, summing to 19 s.", "Its runs, timed or not, include those on the perfect crystal, and the semilocal search for the defect's structures."]}}